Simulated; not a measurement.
{"formula": "WSe2", "space_group": "P6_3/mmc", "property": "the band gap in LAK, TASK, mTASK or HLE17, semilocal stand-ins for a hybrid", "method": {"name": "a meta-GGA made for gaps, starting from the crystal as relaxed in r²SCAN+rVV10", "program": "VASP 6.6.1", "settings": {"functional": "mTASK"}, "run_in": "mTASK", "in_general": "Each meta-GGA is self-consistent on the ground state's structure and magnetic order, without spin–orbit coupling. In our tests against measured gaps, mean errors for s–p semiconductors and wide-gap insulators were: TASK +0.1 and −0.5 eV, mTASK +0.4 and +0.5, LAK −0.2 and −2.4, HLE17 −0.3 and −1.7, and r²SCAN −0.6 and −2.5. All were low for oxides with empty d shells, and TASK averaged −0.7 in oxides and fluorides. VASP gives the levels, and our own scripts find the band edges. Any check in GPAW calls Libxc through a wrapper of our own for LAK and HLE17, and makes some of its PAW files afresh."}, "values": {"band_gap_in_mTASK_in_eV": 1.53, "excess_of_the_least_direct_gap_over_the_band_gap_in_mTASK_in_eV": 0.18}, "structure": {"cell": {"a": 3.3, "c": 13.149}, "sites": [["W", "2c", "1/3", "2/3", 0.25], ["Se", "4f", "1/3", "2/3", 0.6233]], "relaxed_in": "r²SCAN+rVV10", "starting_structure": "a measured one from the Crystallography Open Database"}, "notes_on_the_results": {"notes": ["Band gap in mTASK, by VASP, on the structure that r²SCAN+rVV10 gave: 1.53 eV, indirect, from Γ to a point near k = (0.18, 0.18, 0). The least direct gap is 1.71 eV, at K. Here k is in the reciprocal axes of the conventional cell.", "Band gap in r²SCAN+rVV10 itself, by our DFT code in the ground state: 1.12 eV, indirect, from Γ to a point near k = (0.18, 0.18, 0)."]}, "run_times": {"this_calculation": ["VASP, mTASK ground state and band-edge search (6 atoms, 98 k-points): 92 s on 16 vCPUs (AMD EPYC)."]}}